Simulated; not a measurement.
{"formula": "Pd3BiP", "space_group": "Pnma", "property": "electric field gradients and quadrupole couplings", "method": {"name": "r²SCAN", "program": "dft", "known_error": "In our tests on 74 crystals, 83 quadrupole couplings of various elements lay typically 10% from the measured ones, and within 25% four times in five, though small ones can be far off."}, "notes": ["The gradients are for atoms at rest. Vzz is the tensor's principal value of largest size. A coupling is the size of eQVzz/h, for the isotope's tabulated quadrupole moment Q (Stone, IAEA, INDC(NDS)-0833, 2021, and for Bi arXiv:2503.19488). A site's number counts its element's sites in the structure's order. The gradients are calculated with harder PAW data than usual, which can change the gradients at elements other than Bi by about a tenth.", "Spin–orbit coupling is left out, which can move the gradients at and beside Bi. In our tests it moved some heavy elements' by next to nothing, and Bi's in Bi₂Se₃ by over half."], "caution": "Some of these results are doubtful; see the notes after them.", "structure": {"cell": {"a": 8.685, "b": 3.794, "c": 10.635}, "sites": [["Pd", "4c", 0.0628, 0.25, 0.1995], ["Pd", "4c", 0.193, 0.25, 0.7754], ["Pd", "4c", 0.4062, 0.25, 0.0611], ["Bi", "4c", 0.3389, 0.25, 0.4981], ["P", "4c", 0.4529, 0.25, 0.8395]], "relaxed_in": "r²SCAN", "starting_structure": "a calculated one from the Alexandria database"}, "values": {"sites": {"Pd1": {"Vzz_1e21_V_per_m2": null}, "Pd2": {"Vzz_1e21_V_per_m2": null}, "Pd3": {"Vzz_1e21_V_per_m2": null}, "Bi": {"Vzz_1e21_V_per_m2": 18.5, "asymmetry": 0.62, "Vzz_axis": "at 88° to its shortest bond (to Pd)", "isotope": "209Bi", "quadrupole_coupling_size_MHz": 189, "highest_NQR_line_MHz": 30.4}, "P": {"Vzz_1e21_V_per_m2": -1.88, "asymmetry": 0.58}}}, "ground_state": {"method": "r²SCAN", "program": "dft", "energy_above_hull_meV_per_atom": 63, "magnetic_order": "none"}, "notes_on_the_results": {"notes": ["In 10²¹ V/m², Vzz comes out as −2.96 (asymmetry 0.37) at Pd1, +3.47 (asymmetry 0.25) at Pd2 and −3.02 (asymmetry 0.44) at Pd3. That isn't given as a value, since it's what is left of large parts that cancel, on which our codes have disagreed.", "By Löwdin's projections, Bi's p orbital along the axis of Vzz holds 0.96 electrons, and the two across it 1.06 each on average. These counts move charge from anions to cations, so they compare only between sites with like neighbours, and to about 0.03 electron. In our tests an imbalance of under 0.2 electron followed the gradient poorly.", "At P, a coarser mesh of k-points may change the gradient by up to a quarter, or by 0.04 × 10²¹ V/m² where it is small."]}, "run_times": {"this_property": ["r²SCAN single point with electric field gradients, 2 runs (20 atoms, 800 eV cutoff): 81 s (264 k-points) and 1.9 min (540 k-points) on 16 vCPUs (Intel Xeon).", "r²SCAN single point (20 atoms, 264 k-points): 45 s on 16 vCPUs (Intel Xeon).", "Together these used 63 vCPU-minutes."]}}